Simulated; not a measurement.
{"formula": "Sr2NiZn2As3", "space_group": "P6_3/mmc", "property": "orbital make-up of the electronic states", "method": {"name": "r²SCAN, with Löwdin's projections of the states", "program": "our DFT code", "known_error": "In our tests on 61 crystals, our DFT code and VASP agreed within 0.05 eV on a centre and 1 point on a share nine times in ten, but another choice of orbitals often changes a share by 10 to 60% of itself, and typically moves a centre by 0.1 eV, or by 0.3 for an early metal's d and 0.7 for a metal's p."}, "notes": ["Our DFT code projects the states on free atoms' orbitals, made orthogonal by Löwdin's method, and our own script averages over energy, so counts and shares are approximate.", "A shell's centre is the mean energy of the middle 80% of its filled states, over all its element's atoms, and its marks are the means around their 10% and 90% points. Its count includes its share of the bonds, so a formally empty shell has one too.", "In our tests against measurement (in arXiv:1505.05245 and arXiv:2007.11150), r²SCAN put the d states of Zn and Cd 1.6 to 3.2 eV too high.", "Energies are from the Fermi level, and states are counted down to −12 eV, or −17 for Zn 3d, As 4s and As 4p. A shell may have gaps between its marks, so its centre is a mean and needn't be a level. Weight in a distant band can pull a mark far out, and the centre too.", "Densities of states are of both spins, and are converged to about 5%, except beside narrow peaks and in dips. Those at the Fermi level are averaged over about 0.1 eV, so beside a steep edge they take in its tail.", "The rest of the states lies in shells that aren't named, such as most elements' outer s, or in no orbital, as between the atoms. Most metals' empty p shells aren't projected on, so their neighbours' counts and shares take in part of that weight.", "The empty d shell of Sr is projected on for the shares, and not for the counts.", "The d shell of Sr is wide enough to take in part of the neighbours' states, so its weight at the Fermi level can be too high."], "caution": "The crystal's structure or ground state is in some doubt; see the notes after the results.", "structure": {"cell": {"a": 4.156, "c": 23.515}, "sites": [["Sr", "4e", 0, 0, 0.1562], ["Ni", "2c", "1/3", "2/3", 0.25], ["Zn", "4f", "1/3", "2/3", 0.5396], ["As", "2d", "1/3", "2/3", 0.75], ["As", "4f", "1/3", "2/3", 0.0709]], "relaxed_in": "r²SCAN", "starting_structure": "a calculated one, made by putting other elements into a structure from the Materials Project or the Crystallography Open Database and relaxing it with the learned potential PET-OMat"}, "values": {"filled_shells": {"Ni 3d": {"electrons_per_atom": 9.0, "centre_eV": -1.25, "lower_mark_eV": -2.8, "upper_mark_eV": -0.4}, "Zn 3d": {"electrons_per_atom": 10.0, "centre_eV": -7.16, "lower_mark_eV": -7.4, "upper_mark_eV": -6.9}, "As 4s": {"electrons_per_atom": 1.8, "centre_eV": -10.83, "lower_mark_eV": -11.5, "upper_mark_eV": -7.2}, "As 4p": {"electrons_per_atom": 4.7, "centre_eV": -2.6, "lower_mark_eV": -4.9, "upper_mark_eV": -0.7}}, "states_at_the_fermi_level_per_eV_per_atom": 0.31, "mean_states_per_eV_per_atom_in_ranges_from_the_fermi_level": {"−1.5 to 0 eV": 0.94, "−0.3 to 0 eV": 0.43, "0 to 0.3 eV": 0.2, "0 to 1.5 eV": 0.11}, "shares_at_the_fermi_level_percent": {"Ni 3d": 57, "As 4p": 27, "Sr 4d": 10, "As 4s": 1, "the rest": 5}, "states_at_the_fermi_level_per_eV_per_atom_of_its_element": {"Sr 4d": 0.13, "Ni 3d": 1.42, "Zn 3d": 0.003, "As 4s": 0.006, "As 4p": 0.23}}, "ground_state": {"method": "r²SCAN", "program": "our DFT code", "energy_above_hull_meV_per_atom": 42, "magnetic_order": "ferromagnetic", "kind_of_order_is_decided_in_this_method": false}, "notes_on_the_results": {"notes": ["Within 1.5 eV of the Fermi level the density of states, per eV and atom and averaged over about 0.1 eV, is highest (1.73) at −1.00 eV. It stays above half of that from −1.68 to −0.78 eV, which reaches beyond those 1.5 eV. Within 1.5 eV of the Fermi level it is lowest (0.056) at +1.00 eV.", "The remaining notes are on the crystal's structure and ground state.", "The magnetic order is undecided, since the lowest states are too close to rank with confidence. DFT often gives a metal weak moments that the real one lacks, so this one's may not be real."]}, "run_times": {"this_property": ["Our DFT code, r²SCAN single point with density of states, 4 runs (16 atoms, 972-point k-mesh for the density of states, spin-polarised): from 71 s (300 k-points) to 3.5 min (675 k-points) on 16 vCPUs (Intel Xeon), summing to 8.7 min.", "Of these, the runs added for the analysis of the shells (methods run: r²SCAN) used 64 vCPU-minutes.", "Of these, the runs added for the analysis of the Fermi level (methods run: r²SCAN) used 76 vCPU-minutes.", "A calculation may also rest on runs that weren't added for it."]}}